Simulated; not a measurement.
{"formula": "Ti4AuInC2", "space_group": "P-6m2", "property": "magnetic ground state among collinear orders", "method": {"name": "r²SCAN", "program": "dft", "known_error": "On metals with no moment on V to Ni or in an f shell in our tests, it told rightly whether a magnet has a net moment or is an antiferromagnet in 4 of 7, gave moments to 7 of 18 that have no magnetic order, and made weak magnets' moments several times too large. Its competing phases and elements may have used any of our builds. Put on one zero, their energies agreed within 0.13 meV per atom in nine of ten, but about one magnetic run in fifty ended in another state."}, "notes": ["The moments are spins alone, and a site's is that within a sphere whose radius is about 0.4 of its atom's shortest bond.", "A label such as Ti2 counts that element's sites, in the structure's order.", "The values with spin–orbit coupling rest on a further run, with no atom moved and the spins started along c. All the others leave it out."], "caution": "Some of these results are doubtful; see the notes after them.", "values": {"magnetic_order": "ferromagnetic", "kind_of_order_is_decided_in_this_method": false, "net_moment_μB_per_formula_unit": 0.49, "magnetisation_T": 0.05, "site_moments_μB": {"Ti2": 0.09}, "spin_polarisation_at_fermi_level_percent": -19, "with_spin_orbit": {"net_spin_moment_μB_per_formula_unit": 0.39}, "without_it_on_the_same_k_points": {"net_spin_moment_μB_per_formula_unit": 0.57}, "list_of_orders": [{"order": "parallel spins", "energy_meV_per_magnetic_atom": 0}, {"order": "no moments", "energy_meV_per_magnetic_atom": 4.2}]}, "structure": {"cell": {"a": 3.1, "c": 13.869}, "sites": [["Ti", "2g", 0, 0, 0.3249], ["Ti", "2h", "1/3", "2/3", 0.1609], ["Au", "1a", 0, 0, 0], ["In", "1d", "1/3", "2/3", 0.5], ["C", "2i", "2/3", "1/3", 0.2442]], "relaxed_in": "r²SCAN", "starting_structure": "a calculated one from the Open Quantum Materials Database"}, "ground_state": {"method": "r²SCAN", "program": "dft", "energy_above_hull_meV_per_atom": 33}, "notes_on_the_results": {"notes": ["By their coarse meshes of k-points, the list's energies can be several meV off.", "The polarisation is averaged over about 0.1 eV, and is negative since it favours the minority spin.", "The magnetic order is undecided, since a rougher run with opposed spins, which are slight within the atomic spheres, ended near or below parallel spins and wasn't followed up. The values are for the lowest of the other states. DFT often gives a metal weak moments that the real one lacks, so this one's may not be real.", "No state is clearly lower than this one, of those found from six collinear starts. The list's distances and energies, per magnetic atom, are from rougher runs with fewer k-points, on the structure relaxed from parallel spins. With the two compared states relaxed and with the full k-points, the best other state lies 4.9 meV per magnetic atom higher. One rougher run, whose opposed spins are slight within the atomic spheres, ended 0.1 meV per magnetic atom above parallel spins, and isn't counted among the other states. So parallel spins may lead by less or not at all. The atoms that count as magnetic here are half of the Ti.", "Spin–orbit coupling takes the ground state's density of states at the Fermi level from 0.61 to 0.73 per eV per atom."]}}